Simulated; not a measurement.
{"material": "Al0.83Sc0.17N with Gd on 4.17% of the cation sites, stress-free", "wanted": "its permittivity, stiffness and piezoelectric constants", "series": ["Wurtzites with 2 Gd on cation sites, in a cell of 48 formula units, stress-free: the host changes", "Al0.83Sc0.17N with 2 X on cation sites, in a cell of 48 formula units, stress-free: the element X changes", "Al0.83Sc0.17N with n Gd on cation sites, in a cell of 48 formula units, stress-free: the number n changes"], "method": "Plane-wave PAW DFT in our DFT code, at 0 K, in a neutral periodic cell of 48 formula units, Al38Sc8Gd2N48, with a smooth cutoff centred at 570 eV (510 in HSE06). Structures were searched with the learned potential PET-MAD, and relaxed on the forces of r²SCAN+rVV10. The cations are in one fixed quasi-random arrangement. The cell's a and c are relaxed, and it keeps its hexagonal shape. The 4f shell of Gd is held in the core. Values in r²SCAN, PBEsol, LDA and HSE06 are each relaxed again in that functional, on its own lattice. Gaps are between the last filled and the first empty level on four k-points that include Γ, after a search for lower electronic states. Optical permittivities and Born charges are by perturbation theory, on k-points that our DFT code refines. The ions' harmonic response, the stiffness and the Berry phases are by finite differences on the k-point (¼, ¼, ¼), and in HSE06 on those four points.", "definitions": "Permittivities are relative and at fixed strain, stiffnesses are at fixed field, and piezoelectric constants are the proper ones. All are those of one domain, with no part from moving walls, hopping defects or a change of phase. Axis 3 is c, from a cation to the anion that it bonds along c, and the tensors are averaged about it. d33f = e33/C33 and e31f = e31 − e33·C13/C33 are a clamped film's, kt² = e33²/(e33² + ε₀·ε33·C33), and the sound speed is the longitudinal one at open circuit. The effective polar frequency is that at which one vibration with all the Born charges' strength would give the ions' part of the permittivity. The shifts are means along axis 3, for a field or a strain along it, and linearity is tested only there. Coordinations are Hoppe's effective ones.", "known_errors": ["Mean errors of r²SCAN+rVV10 against measurements at room temperature, with marks that were set beforehand: undoped wurtzites' stiffness, 5% on 15 values (mark 10%); undoped wurtzites' piezoelectric constants, 17% on 6 values (mark 20%); undoped wurtzites' static permittivity, 8% on 5 values (mark 15%); AlScN's stiffness, 5% on 14 values (mark 10%) and 8% on 6 changes with doping (mark 50%); AlScN's piezoelectric constants e, 10% on 11 values (mark 20%) and 22% on 2 changes with doping (mark 50%); AlScN's piezoelectric constants d, 13% on 7 values (mark 30%); d33 in wurtzite alloys other than AlScN, 57% on 4 values (mark 30%), which misses; their gain in d33, 37% on 6 changes with doping (mark 50%); AlN alloys' coupling, 36% on 7 values (mark 30%) and 65% on 2 changes with doping (mark 50%), which misses; AlN alloys' sound speed, 6% on 5 values (mark 7%) and 20% on 3 changes with doping (mark 50%); AlN alloys' static permittivity, 19% on 8 values (mark 20%); wurtzites' optical permittivity, 12% on 11 values (mark 10%) and 37% on 5 changes with doping (mark 50%), which misses.", "For AlN and its alloys alone, the sizes were off by these amounts: static permittivity −35 to +15% (9 values); constants e −13 to +24% (14 values); constants d −22 to +28% (9 values); coupling −4 to +94% (7 values); stiffness −16 to +14% (19 values); optical permittivity −6 to −3% (3 values).", "Most alloys' measured values are films' or resonators', and laboratories differ by up to about half, so that error may not all be the method's. Strained films, GaN's piezoelectric constants and hosts other than AlN, GaN and ZnO weren't checked against measurements.", "Against denser k-meshes, in three alloys, the semilocal permittivities, stiffnesses and e33 moved by 0.2% at most, and the shears' e by under 2%.", "In 8 polar cells VASP, along our DFT code's patterns of shifts, differed on average by 12.6% in the ions' part of ε33, 1.2% in e33 and 0.3% in C33.", "In 12 nitride alloys, the standard deviation between two or three quasi-random arrangements was 0 to 8% in e33, 1 to 12% in d33f and 0 to 5% in ε33."], "phases": {"wurtzite": {"static_permittivity_33": {"r²SCAN+rVV10": 11.27, "r²SCAN": 11.31, "PBEsol": 12.04, "LDA": 11.8, "HSE06": 11.2}, "static_permittivity_11": {"r²SCAN+rVV10": 9.04, "r²SCAN": 9.07, "PBEsol": 9.58, "LDA": 9.39, "HSE06": 8.9}, "optical_permittivity_33": {"r²SCAN+rVV10": 4.93, "r²SCAN": 4.91, "PBEsol": 5.39, "LDA": 5.31, "HSE06": 4.74}, "optical_permittivity_11": {"r²SCAN+rVV10": 4.77, "r²SCAN": 4.76, "PBEsol": 5.19, "LDA": 5.13, "HSE06": 4.59}, "e33_C_per_m2": {"r²SCAN+rVV10": 1.91, "r²SCAN": 1.84, "PBEsol": 2.01, "LDA": 2.11, "HSE06": 1.93}, "e31_C_per_m2": {"r²SCAN+rVV10": -0.67, "r²SCAN": -0.65, "PBEsol": -0.7, "LDA": -0.73, "HSE06": -0.67}, "e15_C_per_m2": {"r²SCAN+rVV10": -0.33, "r²SCAN": -0.31, "PBEsol": -0.33, "LDA": -0.35, "HSE06": -0.32}, "d33_pm_per_V": {"r²SCAN+rVV10": 10.7, "r²SCAN": 10.2, "PBEsol": 13.0, "LDA": 13.4, "HSE06": 11.0}, "d31_pm_per_V": {"r²SCAN+rVV10": -4.2, "r²SCAN": -4.0, "PBEsol": -5.1, "LDA": -5.3, "HSE06": -4.3}, "d15_pm_per_V": {"r²SCAN+rVV10": -3.3, "r²SCAN": -3.1, "PBEsol": -3.6, "LDA": -3.6, "HSE06": -3.1}, "d33f_pm_per_V": {"r²SCAN+rVV10": 6.9, "r²SCAN": 6.63, "PBEsol": 7.98, "LDA": 8.1, "HSE06": 7.06}, "e31f_C_per_m2": {"r²SCAN+rVV10": -1.53, "r²SCAN": -1.45, "PBEsol": -1.68, "LDA": -1.79, "HSE06": -1.55}, "thickness_coupling_kt2_percent": {"r²SCAN+rVV10": 11.7, "r²SCAN": 10.9, "PBEsol": 13.1, "LDA": 14.1, "HSE06": 12.1}, "C33_GPa": {"r²SCAN+rVV10": 277, "r²SCAN": 278, "PBEsol": 252, "LDA": 261, "HSE06": 274}, "C11_GPa": {"r²SCAN+rVV10": 329, "r²SCAN": 328, "PBEsol": 309, "LDA": 324, "HSE06": 331}, "C12_GPa": {"r²SCAN+rVV10": 143, "r²SCAN": 140, "PBEsol": 140, "LDA": 149, "HSE06": 142}, "C13_GPa": {"r²SCAN+rVV10": 125, "r²SCAN": 122, "PBEsol": 123, "LDA": 131, "HSE06": 125}, "C44_GPa": {"r²SCAN+rVV10": 100, "r²SCAN": 100, "PBEsol": 93, "LDA": 96, "HSE06": 102}, "sound_speed_along_c_km_per_s": {"r²SCAN+rVV10": 9.27, "r²SCAN": 9.27, "PBEsol": 8.93, "LDA": 9.02, "HSE06": 9.24}, "gap_eV": {"r²SCAN+rVV10": 4.01, "r²SCAN": 4.03, "PBEsol": 3.53, "LDA": 3.52, "HSE06": 4.89}, "lattice_constants_A": {"r²SCAN+rVV10": [3.209, 5.042], "r²SCAN": [3.213, 5.053], "PBEsol": [3.215, 5.038], "LDA": [3.191, 4.993], "HSE06": [3.211, 5.038]}, "what_explains_them_in_r²SCAN+rVV10": {"c_over_a": 1.571, "mean_u": 0.3872, "least_and_most_buckling_of_a_column_A": [0.27, 0.66], "volume_per_cation_site_A3": 22.48, "density_g_per_cm3": 3.649, "by_element": {"Al": {"coordination": 4.0, "bond_A": 1.904, "bader_charge_e": 2.49, "born_charge_11_33_e": [2.59, 2.71], "shift_against_N_pm_per_MV_per_cm": 0.24, "shift_against_N_pm_per_percent_of_strain": 0.93}, "Gd": {"coordination": 4.0, "bond_A": 2.213, "bader_charge_e": 1.85, "born_charge_11_33_e": [3.13, 3.33], "shift_against_N_pm_per_MV_per_cm": 0.3, "shift_against_N_pm_per_percent_of_strain": 1.84}, "Sc": {"coordination": 3.9, "bond_A": 2.068, "bader_charge_e": 1.88, "born_charge_11_33_e": [3.03, 3.23], "shift_against_N_pm_per_MV_per_cm": 0.41, "shift_against_N_pm_per_percent_of_strain": 2.21}, "N": {"coordination": 3.8, "bond_A": 1.925, "bader_charge_e": -2.37, "born_charge_11_33_e": [-2.69, -2.82]}}, "largest_shear_stress_that_the_held_shape_leaves_GPa": 0.4, "effective_polar_frequency_11_33_per_cm": [622, 535], "ions'_part_of_the_permittivity_33": {"linear": 6.34, "between fields of ±1 MV/cm": 6.33}, "with_the_ions_clamped": {"e33_C_per_m2": -0.51, "C33_GPa": 401}, "ions'_part_of_e33_C_per_m2": {"linear": 2.42, "between strains of ±0.5%": 2.42}}}}, "changes": {"from": "AlN with Sc on 16.7% of the cation sites, stress-free", "the wurtzite phase's static permittivity along c": {"r²SCAN+rVV10": 0.35, "r²SCAN": 0.37, "PBEsol": 0.38, "LDA": 0.39, "HSE06": 0.34, "methods_agree_on_the_sign": "yes"}, "the wurtzite phase's e33, in C/m²": {"r²SCAN+rVV10": -0.08, "r²SCAN": -0.08, "PBEsol": -0.07, "LDA": -0.07, "HSE06": -0.08, "methods_agree_on_the_sign": "yes"}, "the wurtzite phase's d33 with its plane clamped, in pm/V": {"r²SCAN+rVV10": -0.08, "r²SCAN": -0.08, "PBEsol": -0.01, "LDA": 0.0, "HSE06": -0.05, "methods_agree_on_the_sign": "too close to tell"}, "the wurtzite phase's thickness coupling kt², in %": {"r²SCAN+rVV10": -0.9, "r²SCAN": -0.9, "PBEsol": -0.7, "LDA": -0.8, "HSE06": -0.8, "methods_agree_on_the_sign": "yes"}, "the wurtzite phase's C33, in GPa": {"r²SCAN+rVV10": -8, "r²SCAN": -9, "PBEsol": -8, "LDA": -8, "HSE06": -9, "methods_agree_on_the_sign": "yes"}}, "r²SCAN+rVV10_structure_of_the_wurtzite_phase": {"cell_A": [[9.627, 0.0, 0.0], [0.0, 11.116, 0.0], [0.0, 0.0, 10.084]], "fractional_positions": {"Al": "0.0024 0.0007 0.0005; 0.1660 0.2469 0.9994; 0.0021 0.1615 0.2501; 0.1652 0.4028 0.2505; 0.9970 0.9984 0.5000; 0.1610 0.2487 0.5010; 0.0005 0.1582 0.7494; 0.1678 0.4109 0.7537; 0.0060 0.4968 0.0012; 0.1690 0.7568 0.9939; 0.1661 0.9262 0.2473; 0.0017 0.4999 0.5094; 0.1614 0.7562 0.5112; 0.0026 0.6712 0.7525; 0.1650 0.9225 0.7541; 0.3309 0.0020 0.0024; 0.5005 0.2510 0.0029; 0.3337 0.1716 0.2484; 0.5013 0.4081 0.2506; 0.5043 0.2461 0.4977; 0.3321 0.1631 0.7513; 0.3307 0.4938 0.0094; 0.4970 0.7530 0.9972; 0.5022 0.9250 0.2508; 0.5066 0.7556 0.5052; 0.4970 0.9200 0.7503; 0.8339 0.2466 0.0055; 0.6652 0.1631 0.2538; 0.6709 0.9980 0.5025; 0.8344 0.2409 0.4987; 0.6665 0.1579 0.7459; 0.6614 0.5018 0.0069; 0.8350 0.7541 0.9915; 0.8319 0.9261 0.2520; 0.6671 0.5038 0.5004; 0.8329 0.7511 0.5124; 0.6658 0.6758 0.7524; 0.8388 0.9169 0.7479", "Gd": "0.0019 0.6736 0.2480; 0.8315 0.4119 0.7473", "Sc": "0.3318 0.0019 0.4915; 0.4960 0.4096 0.7486; 0.3360 0.6726 0.2414; 0.3306 0.4954 0.4855; 0.3337 0.6658 0.7450; 0.6679 0.0001 0.9932; 0.8330 0.4090 0.2443; 0.6636 0.6767 0.2450", "N": "0.9997 0.0016 0.1903; 0.1655 0.2423 0.1886; 0.0008 0.1619 0.4396; 0.1473 0.4075 0.4374; 0.0026 0.9979 0.6891; 0.1636 0.2457 0.6931; 0.9992 0.1664 0.9405; 0.1684 0.4117 0.9429; 0.0148 0.4846 0.1842; 0.1790 0.7743 0.1765; 0.9987 0.6666 0.4702; 0.1513 0.9120 0.4352; 0.0224 0.5098 0.6963; 0.1575 0.7626 0.6991; 0.0024 0.6655 0.9475; 0.1671 0.9229 0.9421; 0.3347 0.0074 0.1981; 0.5029 0.2455 0.1921; 0.3315 0.1830 0.4365; 0.5171 0.4082 0.4401; 0.3304 0.0002 0.6980; 0.5006 0.2308 0.6850; 0.3346 0.1676 0.9430; 0.4973 0.4168 0.9559; 0.3313 0.4831 0.2031; 0.4986 0.7707 0.1817; 0.3327 0.6828 0.4564; 0.5139 0.9145 0.4391; 0.3218 0.4890 0.6883; 0.5102 0.7616 0.6923; 0.3328 0.6611 0.9581; 0.4854 0.9138 0.9376; 0.6659 0.0041 0.1993; 0.8331 0.2304 0.1924; 0.6676 0.1621 0.4421; 0.8341 0.4146 0.4651; 0.6676 0.9942 0.6966; 0.8341 0.2206 0.6827; 0.6668 0.1807 0.9343; 0.8321 0.4169 0.9737; 0.6527 0.4987 0.1922; 0.8236 0.7745 0.1750; 0.6699 0.6698 0.4516; 0.8340 0.9150 0.4448; 0.6503 0.5203 0.6860; 0.8345 0.7514 0.7010; 0.6654 0.6683 0.9445; 0.8486 0.9150 0.9334"}}, "run_times": ["one phase's search with PET-MAD, and its r²SCAN+rVV10 relaxations in our DFT code, 2 runs (96 atoms): 178 to 254 s each on 8 vCPUs (AMD EPYC).", "r²SCAN+rVV10 relaxations and responses to fields and strains, for 1 phase, in our DFT code (96 atoms): 634 s on 16 vCPUs (AMD EPYC).", "the phases relaxed again in r²SCAN, in our DFT code, with steps from PET-MAD (96 atoms): 46 s on 8 vCPUs (AMD EPYC).", "r²SCAN relaxations and responses to fields and strains, for 1 phase, in our DFT code (96 atoms): 454 s on 16 vCPUs (AMD EPYC).", "the phases relaxed again in PBEsol, in our DFT code, with steps from PET-MAD (96 atoms): 28 s on 8 vCPUs (AMD EPYC).", "PBEsol relaxations and responses to fields and strains, for 1 phase, in our DFT code (96 atoms): 408 s on 16 vCPUs (AMD EPYC).", "the phases relaxed again in LDA, in our DFT code, with steps from PET-MAD (96 atoms): 31 s on 8 vCPUs (AMD EPYC).", "LDA relaxations and responses to fields and strains, for 1 phase, in our DFT code (96 atoms): 328 s on 16 vCPUs (AMD EPYC).", "HSE06 relaxations and responses to fields and strains, for 1 phase, in our DFT code (96 atoms): 133 s on one H200."]}